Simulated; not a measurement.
{"formula": "Ca2Mg2As2O", "space_group": "I4/mmm", "property": "relaxed structure and formation energy", "method": {"name": "r²SCAN", "program": "dft", "known_error": "On compounds other than oxides and halides in our tests, it missed measured formation enthalpies by 0.06 eV per atom and volumes by 1.6% on average. Its competing phases and elements may have used any of our builds. Put on one zero, their energies agreed within 0.13 meV per atom in nine of ten, but about one magnetic run in fifty ended in another state."}, "notes": ["A learned potential took the relaxation's first steps, and DFT finished it. No distortion of lower symmetry was looked for, except any that an order of spins or orbitals brings, so the crystal may be unstable against one.", "The hull is built from a list of measured and predicted phases of these elements, in the same method. Most of those were relaxed by a learned potential and then loosely by DFT, which in a few left the potential's cell as it was.", "The formation energy is relative to fcc Ca, hcp Mg, black As (not its usual form) and O₂ molecules.", "Our list of phases has no other structure of this formula, so none was compared.", "The gap in r²SCAN is typically 20 to 30% too narrow, by our tests."], "structure": {"cell": {"a": 4.208, "c": 14.993}, "sites": [["Ca", "4e", 0, 0, 0.1655], ["Mg", "4c", 0, 0.5, 0], ["As", "4e", 0, 0, 0.3698], ["O", "2a", 0, 0, 0]], "relaxed_in": "r²SCAN", "before_relaxation": {"source": "a calculated one, made by putting other elements into a structure from the Materials Project or the Crystallography Open Database and relaxing it with the learned potential PET-OMat", "space_group": "I4/mmm", "cell": {"a": 4.243, "c": 15.129}, "sites": [["Ca", "4e", 0, 0, 0.1657], ["Mg", "4c", 0, 0.5, 0], ["As", "4e", 0, 0, 0.3691], ["O", "2a", 0, 0, 0]]}}, "values": {"formation_energy_eV_per_atom": -1.747, "energy_above_hull_meV_per_atom": 12, "cohesive_energy_eV_per_atom": 4.06, "band_gap_eV": 1.42, "gap_is_direct": false, "least_direct_gap_eV": 1.49, "density_g_per_cm3": 3.69, "volume_Å3_per_atom": 18.96, "magnetic_order": "none", "dimensions_of_bonding": 3, "is_polar": false, "nearest_neighbours_Å": {"Mg–O": 2.1, "Ca–O": 2.48, "Mg–As": 2.87}, "neighbours": {"Ca": "1 O at 2.48 Å and 5 As (4 at 3.02 and 1 at 3.06 Å) [CaOAs₅ octahedron, angles 80 to 100°]", "Mg": "2 O at 2.10 Å (180° apart) and 4 As at 2.87 Å [MgO₂As₄ octahedron, angles 86 to 94°]", "As": "4 Mg at 2.87 Å and 5 Ca (4 at 3.02 and 1 at 3.06 Å)", "O": "4 Mg at 2.10 Å and 2 Ca at 2.48 Å"}, "shortest_distances_of_other_pairs_Å": {"Mg–Mg": 2.98, "Ca–Mg": 3.25, "Ca–Ca": 3.91}, "lowest_mixture_of_other_formulas": [{"formula": "CaMg2As2", "space_group": "P-3m1", "share_of_atoms": 0.476, "formation_energy_eV_per_atom": -1.137, "structure_is_from": "the Materials Project"}, {"formula": "Ca4As2O", "space_group": "I4/mmm", "share_of_atoms": 0.333, "formation_energy_eV_per_atom": -1.953, "structure_is_from": "the Materials Project"}, {"formula": "MgO", "space_group": "Fm-3m", "share_of_atoms": 0.191, "formation_energy_eV_per_atom": -2.973, "structure_is_from": "the Materials Project"}], "energy_above_that_mixture_meV_per_atom": 12}, "notes_on_the_results": {"notes": ["Through its 5 As and 1 O, Ca shares faces with 4 Mg, edges with 8 Ca, and corners with 5 Ca (Ca–O/As–Ca 160 to 180°) and 12 Mg. Through its 4 As and 2 O, Mg shares faces with 4 Ca and 4 Mg, edges with 2 Mg, and corners with 12 Ca and 2 Mg (Mg–O–Mg 180°).", "No moments survive from a start with parallel spins.", "The band gap is indirect, from Γ to the zone-boundary point k = (0, 0, 1). The least direct gap lies at the zone-boundary point k = (0, 0, 1). Here k is in the reciprocal axes of the conventional cell."]}, "run_times": {"relaxation_and_ground_state": ["The learned potential PET-MAD, first guess at the structure, which DFT may not use (7 atoms): 13 s on 4 vCPUs (Intel Xeon).", "r²SCAN single point, 2 runs (7 atoms): 5 s (64 k-points, spin-polarised) and 25 s (400 k-points) on 4 vCPUs.", "r²SCAN relaxation (7 atoms, 64 k-points, 5 steps): 6 s on 4 vCPUs (AMD EPYC 9R45).", "r²SCAN single point with band energies, 4 runs (7 atoms, 64 k-points): from 3 s (bands at 8 k-points) to 5 s (bands at 12 k-points) on 4 vCPUs, summing to 17 s.", "Together these used 4.4 vCPU-minutes."]}}